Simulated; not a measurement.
{"formula": "RuPt2", "space_group": "Immm", "property": "Bader charges", "method": {"name": "r²SCAN, with Bader's analysis of the density", "program": "our DFT code", "known_error": "In our tests on over 100 crystals, our DFT code's and VASP's mean charges of an element differed by 0.01 e in the median, and by about 0.3 e at most, in perchlorates, where our DFT code's match a calculation with all the electrons."}, "notes": ["A Bader charge is not an oxidation state: in a salt it's usually smaller, and in an alloy it also counts how the atoms share the space.", "Our own script averages the atoms' charges, and gives any maximum of the density on a bond between two like atoms of a non-metal or metalloid to those atoms.", "Electrons between the atoms, as in an electride, count as an atom's unless the density has a maximum there.", "The values leave out spin–orbit coupling.", "The remaining notes are on the crystal's structure and ground state.", "The magnetic orders were compared without spin–orbit coupling, which is strong on Ru, and can change which is lowest.", "r²SCAN can give a metal moments that are too large, or that the real one lacks, and can choose the wrong order."], "caution": "The crystal's structure or ground state is in some doubt; see the notes after the results.", "structure": {"cell": {"a": 2.745, "b": 3.907, "c": 8.263}, "sites": [["Ru", "2a", 0, 0, 0], ["Pt", "4i", 0, 0, 0.3362]], "relaxed_in": "r²SCAN", "starting_structure": "a calculated one, made by putting other elements into a structure from the Materials Project or the Crystallography Open Database and relaxing it with the learned potential PET-OMat"}, "values": {"mean_charges_e": {"Ru": 0.46, "Pt": -0.23}, "mean_basin_volumes_Å3": {"Ru": 13.2, "Pt": 15.5}}, "ground_state": {"method": "r²SCAN", "program": "our DFT code", "energy_above_hull_meV_per_atom": 46, "magnetic_order": "ferromagnetic"}, "notes_on_the_results": {"notes": ["The remaining notes are on the crystal's structure and ground state.", "Another structure of this formula, one from Alexandria in space group I4/mmm, lies 18 meV per atom below the crystal."]}, "run_times": {"this_property": ["Our DFT code, r²SCAN single point with Bader charges (3 atoms, 4,608 k-points, spin-polarised): 74 s on 4 vCPUs (AMD EPYC)."]}}